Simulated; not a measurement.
{"formula": "ThPb3", "space_group": "Pm-3m", "property": "Raman spectrum", "method": {"name": "harmonic modes at Γ, from force constants by perturbation theory in r²SCAN", "program": "The DFT code, with our own scripts for the modes and their symmetries", "known_error": "In our tests on 8 metals, half of 23 measured Raman lines were met within 2.1%, but three were 13 to 15% off."}, "notes": ["The k-points can move a metal's low modes far: in our tests a denser mesh raised one by half in one metal, and made a large imaginary one real in another.", "The vibrations are calculated without spin–orbit coupling, which can shift them with such heavy atoms."], "caution": "The crystal's structure or ground state is in some doubt; see the notes after the results.", "structure": {"cell": {"a": 4.894}, "sites": [["Th", "1a", 0, 0, 0], ["Pb", "3c", 0, 0.5, 0.5]], "relaxed_in": "r²SCAN", "starting_structure": "a measured one from the Crystallography Open Database"}, "values": {"lines_allowed_by_symmetry": 0, "strongest_line_cm-1": null, "strongest_line_percent_of_area": null, "strongest_line_efficiency_1e-9_per_cm_per_sr": 0, "total_efficiency_1e-9_per_cm_per_sr": 0, "lines": [], "optical_modes_by_where_symmetry_allows_them": {"infrared": "2T1u", "neither Raman nor infrared": "T2u"}}, "ground_state": {"method": "r²SCAN", "program": "dft", "energy_above_hull_meV_per_atom": 0, "magnetic_order": "none"}, "notes_on_the_results": {"notes": ["There is no first-order Raman line. Weaker scattering by pairs of phonons isn't calculated.", "A separate calculation of its harmonic spectrum, by frozen waves, found no imaginary mode at its own wavevectors.", "The remaining notes are on the crystal's structure and ground state.", "Spin–orbit coupling takes the ground state's density of states at the Fermi level from 0.76 to 0.95 per eV per atom. So large a change may come from a sharp peak, and is then unreliable."]}, "run_times": {"this_property": ["r²SCAN DFPT Γ-point phonons with their ground state (4 atoms, 2,048 k-points): 2.4 min on 16 vCPUs (Intel Xeon)."]}}